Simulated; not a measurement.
{"formula": "LiIrIn2", "space_group": "Fm-3m", "property": "Bader charges", "method": {"name": "r²SCAN, with Bader's analysis of the density", "program": "our DFT code", "known_error": "In our tests on over 100 crystals, our DFT code's and VASP's mean charges of an element differed by 0.01 e in the median, and by about 0.3 e at most, in perchlorates, where our DFT code's match a calculation with all the electrons."}, "notes": ["A Bader charge is not an oxidation state: in a salt it's usually smaller, and in an alloy it also counts how the atoms share the space.", "Our own script averages the atoms' charges, and gives any maximum of the density on a bond between two like atoms of a non-metal or metalloid to those atoms.", "Electrons between the atoms, as in an electride, count as an atom's unless the density has a maximum there.", "The values leave out spin–orbit coupling."], "structure": {"cell": {"a": 6.479}, "sites": [["Li", "4a", 0, 0, 0], ["Ir", "4b", 0.5, 0.5, 0.5], ["In", "8c", 0.25, 0.25, 0.25]], "relaxed_in": "r²SCAN", "starting_structure": "a measured one from the Crystallography Open Database"}, "values": {"mean_charges_e": {"Li": 0.86, "Ir": -1.58, "In": 0.36}, "mean_basin_volumes_Å3": {"Li": 3.4, "Ir": 25.8, "In": 19.4}}, "ground_state": {"method": "r²SCAN", "program": "our DFT code", "energy_above_hull_meV_per_atom": 0, "magnetic_order": "none"}, "run_times": {"this_property": ["Our DFT code, r²SCAN single point with Bader charges (4 atoms, 15×15×15 k-mesh): 8 s on 4 vCPUs (AMD EPYC)."]}}